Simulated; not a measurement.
{"formula": "NaLaNiWO6", "space_group": "P2_1/m", "property": "effective masses", "method": {"name": "r²SCAN+U without spin–orbit coupling or phonons, as the bare bands' conductivity masses, averaged over each edge's carriers at 300 K", "program": "The DFT code and BoltzTraP2 26.3.1"}, "notes": ["A carrier's mass is the harmonic mean over directions.", "The distance to the next band is the least at one k-point, among the states within 0.1 eV of the edge.", "Spin–orbit coupling on its heavy atoms can change the masses markedly.", "The moments are held in their order, which a real crystal may have lost at 300 K. Another order, even of nearly the same energy, can halve or double a heavy mass.", "These masses can depend strongly on the U, and with the same U two codes differed by a quarter in one of our tests. Real carriers in such a crystal may hop as small polarons, which are left out.", "The remaining notes are on the crystal's structure and ground state.", "In our tests on oxides of divalent Mn or Ni, the gap in r²SCAN with a U was mostly too narrow, by up to 1.8 eV.", "With spin–orbit coupling a gap in r²SCAN+U is usually too narrow, so it needn't be nearer the real one than the gap without.", "r²SCAN+U can choose the wrong magnetic order, or give one to a crystal that really has none."], "caution": "Some of these results are doubtful; see the notes after them.", "values": {"electron_mass_mₑ": 6.3, "electron_masses_by_direction_mₑ": {"along b": 2.6, "at 20° from the normal to the bc plane": 16, "at 20° from c": 33}, "electron_density_of_states_mass_mₑ": 11, "effective_density_of_conduction_states_at_300_K_per_cm3": 8.8e+20, "distance_to_the_next_conduction_band_of_its_spin_eV": 0.0, "hole_mass_mₑ": 4.8, "hole_masses_by_direction_mₑ": {"along c": 2.4, "along b": 7.0, "along a": 14}, "hole_density_of_states_mass_mₑ": 7.0, "effective_density_of_valence_states_at_300_K_per_cm3": 4.6e+20, "distance_to_the_next_valence_band_of_its_spin_eV": 0.0}, "structure": {"cell": {"a": 5.529, "b": 5.503, "c": 7.837, "beta": 90.24}, "sites": [["Na", "2e", 0.2344, 0.25, 0.5], ["La", "2e", 0.2513, 0.25, -0.0014], ["Ni", "2e", 0.7476, 0.25, 0.7471], ["W", "2e", 0.7503, 0.25, 0.2707], ["O", "2e", 0.6661, 0.25, 0.4933], ["O", "2e", 0.8235, 0.25, 0.0069], ["O", "4f", 0.0148, 0.5058, 0.7192], ["O", "4f", 0.4914, 0.51, 0.7998]], "relaxed_in": "r²SCAN+U (U = 2.4 eV on Ni and 3 eV on W)", "starting_structure": "a calculated one from the Open Quantum Materials Database"}, "ground_state": {"method": "r²SCAN+U", "program": "dft", "energy_above_hull_meV_per_atom": 0, "magnetic_order": "antiferromagnetic"}, "notes_on_the_results": {"notes": ["The magnetic cell is twice as large as the crystal's primitive cell. That folds the bands, so the next band can be the same one, brought from another wavevector.", "The remaining notes are on the crystal's structure and ground state.", "The ground state's band edges weren't searched for again with spin–orbit coupling, so its gap with that may be too wide."], "on_the_method": {"known_error": "We have no test on magnets or on bands as narrow as its electrons' and holes', whose masses depend strongly on the functional and the U, and whose real carriers often hop as small polarons."}}, "run_times": {"this_property": ["r²SCAN+U single point with band energies, 11 runs (40 atoms, 80 k-points, spin-polarised): from 28 s (bands at 2 k-points) to 2.0 min (bands at 160 k-points) on 16 vCPUs (AMD EPYC), summing to 16 min.", "BoltzTraP2, band interpolation and Boltzmann transport (40 atoms, 42 bands, 547 irreducible k-points): 41 s on 4 vCPUs (AMD EPYC).", "Together these used 4.4 vCPU-hours."]}}